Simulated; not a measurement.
{"formula": "NaPrTe2", "space_group": "Fd-3m", "property": "point defect", "of": {"defect": "Pr on Na's site"}, "method": {"name": "r²SCAN+rVV10 supercell at one k-point, searched from several starting structures in PBEsol, corrected for its size, and set against HSE06's band edges, with the 4f electrons of Pr held in the core, as many as Pr³⁺ has", "program": "VASP 6.6.1, with our DFT code for the band edges and the permittivity, and pydefect 0.10.1 for the correction", "known_error": "This sort of defect wasn't checked systematically, but donors' levels deeper than 0.1 eV were 0.4 eV from measured ones on average, and anion vacancies' 0.6 eV; any level at which the 4f shell of Pr gains or loses an electron is missing, and so is any charge that needs one; formation energies were 0.5 eV off for Schottky and Frenkel pairs, nearly all in halides, and a like calculation of neutral oxygen vacancies was 0.8 eV off."}, "notes": ["Charges from +2 to −4 were calculated, in a supercell of 64 atoms whose images lie 12.9 Å apart. There, at one mean-value k-point, away from Γ, VASP relaxed 24 defect structures with PBEsol, and then, with r²SCAN+rVV10, the best at each charge that the defect held. A relaxation stops, often at its first step in the second functional, once it is predicted to gain under 4 meV more in the first or 8 meV in the second, and that gain is counted. One that runs out of steps may have up to 50 meV left. The size correction (after Kumagai and Oba) uses a static permittivity of 15.7.", "Only the nearest neighbours are listed, so longer bonds may be left out.", "The remaining notes are on the crystal's structure and ground state.", "Pr is calculated as trivalent, with its 4f electrons held in the core, so their moment and levels are left out. Its PAW file is pslibrary's, regenerated with an added f projector that was set by agreement with VASP.", "The gap in r²SCAN+rVV10 is typically 20 to 30% too narrow, by our tests.", "With spin–orbit coupling a gap in r²SCAN+rVV10 is usually too narrow, so it needn't be nearer the real one than the gap without.", "The ground state's values with spin–orbit coupling are our DFT code's without it, plus the changes that VASP finds in r²SCAN, since our DFT code can't add it with our PAW files that hold 4f electrons in the core."], "caution": "Some of these results are doubtful; see the notes after them.", "structure": {"origin_choice": 2, "cell": {"a": 12.869}, "sites": [["Na", "16c", 0, 0, 0], ["Pr", "16d", 0.5, 0.5, 0.5], ["Te", "32e", 0.2516, 0.2516, 0.2516]], "relaxed_in": "r²SCAN+rVV10", "starting_structure": "a measured one from the Crystallography Open Database"}, "values": {"host_band_gap_eV": 1.62, "stable_charges": [2, 1, 0], "further_charges_may_be_stable": true, "transition_levels": [{"charges": "+2/+1", "above_valence_band_eV": 1.49, "below_conduction_band_eV": 0.14}, {"charges": "+1/0", "above_valence_band_eV": null, "below_conduction_band_eV": null}], "formation_energy_with_fermi_level_at_valence_band_top_eV": {"+2": -2.66, "+1": -1.17, "0": null}, "formation_energy_with_fermi_level_in_mid_gap_eV": -1.04, "growth_for_these_energies": {"favours_the_defect": "most", "chemical_potentials_from_elements_at_0_K_eV": {"Pr": -1.15, "Na": -0.49}, "in_equilibrium_with": ["solid Na₃Pr₅Te₈ from Alexandria"]}, "opposite_growth": {"chemical_potentials_from_elements_at_0_K_eV": {"Pr": -4.51, "Na": -1.61}, "in_equilibrium_with": ["solid Na₂Te from the Materials Project", "solid NaTe₃ from the Materials Project"], "adds_to_formation_energy_eV": 2.24}, "unpaired_electrons_outside_4f_shells": {"+2": 0, "+1": 1}}, "ground_state": {"method": "r²SCAN+rVV10", "program": "our DFT code", "energy_above_hull_meV_per_atom": 0, "magnetic_order_without_4f_moments": "none"}, "notes_on_the_results": {"notes": ["Aligned by the mean electrostatic potential, HSE06's valence-band top lies 0.22 eV below r²SCAN+rVV10's, and its conduction-band bottom 0.11 eV above r²SCAN+rVV10's, whose gap is 1.29 eV with the supercell's settings. These values leave out spin–orbit coupling, which narrows the ground state's gap by 0.29 eV. The 4f electrons of Pr are held in the core, so any band edge, level or trapping that they would bring is left out. Unless it is said below, a deep level stays put while those edges move, so its depth changes by that edge's shift.", "The level (+1/0) isn't given: a further electron may well be held like the one before it, but this method can't show how deeply. It isn't known whether the defect can turn negative. At a charge of +1 the electron has a wide orbital made of the band's own states, so that electron's energy is counted from the conduction-band bottom, and moves with it from r²SCAN to HSE06.", "At a charge of +2, it has 6 Te at 3.19 Å, where Na had 6 Te at 3.24 Å. At a charge of +1, with one unpaired electron and 54% of the atoms' spin on five Pr, it has 6 Te at 3.20 Å, where Na had 6 Te at 3.24 Å.", "These further numbers aren't settled. By r²SCAN+rVV10's own states, at +2, +1, 0, −1, −2, −3 and −4, (+1/0) lies 0.02 eV inside the conduction band. A carrier in a wide orbital is counted from its band edge there, and moves with it from r²SCAN to HSE06. The energy of so spread an electron depends on the cell. At its one k-point, the perfect crystal's lowest empty level lies 0.32 eV above the conduction-band bottom.", "These numbers aren't settled, and are only for information. With the Fermi level at the valence-band top, the formation energy came out at 0.43 eV or less at a charge of 0. A bound isn't a run's energy, but that of the next charge with a weakly bound carrier added.", "With the Fermi level at the valence-band top, the formation energy is 2.37 eV at a charge of −1, 4.45 eV at −2, 6.72 eV at −3 and 9.24 eV at −4. By these runs those charges are never stable, and in a larger cell the defect may not keep them.", "With the Fermi level less than 1.33 eV above the valence-band top its energy is below zero, so it would form until it had pushed the Fermi level back.", "The remaining notes are on the crystal's structure and ground state.", "The ground state's band edges weren't searched for again with spin–orbit coupling, so its gap with that may be too wide."]}, "run_times": {"this_property": ["Our DFT code, r²SCAN single point, 2 runs (16 atoms): 5 s (16 k-points) and 10 s (4×4×4 k-mesh) on 4 vCPUs.", "Our DFT code, r²SCAN single point with band energies, 3 runs (16 atoms): from 9 s (16 k-points, bands at 2 k-points) to 35 s (16 k-points, bands at 22 k-points) on 4 vCPUs (Intel Xeon), summing to 59 s.", "Our DFT code, HSE06 single point (16 atoms, 3×3×3 k-mesh): 66 s on 16 vCPUs (Intel Xeon).", "Our DFT code, r²SCAN DFPT Γ-point phonons, permittivity and Born charges with their ground state (16 atoms, 4×4×4 k-mesh, 6×6×6 k-mesh for the field's response in a reduced basis): 2.1 min on one H100 GPU.", "pydefect, finite-size charge corrections, 28 runs: 2 to 3 s each on 4 vCPUs, summing to 57 s.", "Its runs, timed or not, include those on the perfect crystal, and any on an element, but not those behind its hull of competing phases."]}}